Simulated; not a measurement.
{"step": "CF3CO* → CF3* + CO*", "covered_by": "N*, 4 in the cell, or 4.0 a nm²", "face": "Rh(111)", "about": "Part of a network of reactions for the thermal atomic layer deposition of Rh on itself. The slab was cut from the crystal at rev-vdW-DF2's lattice (a = 3.811 Å), and is 6.6 Å thick, with its lowest 50% of atoms held. In rev-vdW-DF2's tests of this slab with Cl, CO and an adatom, a finer k-mesh than the energies' moved an energy of adsorption by up to 0.01 eV (0.6%), a wider cell (where the site was the same) by 0.04 eV (2.1%), and more held layers by 0.06 eV (3.0%), where the percentages are of those energies' mean size. The clean slab has no moment in rev-vdW-DF2, but r²SCAN+rVV10 has a magnetic state that is 3 meV an atom lower, which isn't used.", "method": "Plane-wave PAW DFT in our DFT code. rev-vdW-DF2 made the structures and vibrations, from starts that learned potentials proposed, and r²SCAN+rVV10, optB88-vdW and RPBE are single points on those structures. optB88-vdW is close kin to rev-vdW-DF2, so their agreement shows little. RPBE has no dispersion, so it binds large fragments too weakly, to the slab and to each other. A star marks what is adsorbed. Energies are electronic, with no zero-point energy unless they say so. PET-MAD ran with D3 dispersion. The slab is Rh64, with its lowest 32 atoms held, in a cell of 1.01 nm² by 25 Å, with a dipole correction. Its k-mesh is 2×2 shifted for structures and 3×3 shifted for energies, which are extrapolated from a Gaussian smearing of 0.2 eV. Each energy had a search for lower electronic states. rev-vdW-DF2's also tested for a magnet, and the other methods have spin only where it found one. In a bond or a structure the slab's atoms are marked (s) and the layer's (l), and z is from the slab's highest atom under the layer alone. Atoms count as bonded within 1.22 times the sum of their covalent radii plus 0.1 Å, and hollows of different stacking aren't told apart. Wavenumbers are with the slab held still, so by the reduced mass the stretch of a bond to one of its atoms is too low, by up to about half where that atom is much the lighter. The layer is held still too, so the stretch of a heavy atom's bond to one of its light atoms can be several times too low. The layer's copies are spectators, and whatever the equation names is added to them. Every structure has that same count, which stay whole on the slab but are arranged anew, and its energy is taken against the layer alone, as its own search arranged it, which needn't be the lowest way. What is added can squeeze the spectators into the rest of a small cell, which can cost more than on a wide face at this coverage. Only a metal atom that is added, bare or in a complex, may bond to spectators, and not if one of its ligands is their like. Any other bond to one counts as another species, and so as another step. Whether such a layer would form, or last at a process's temperature, isn't tested here. Each reactant and product is at its lowest found, in a cell of its own with the whole layer.", "the_layer_alone_in_rev-vdW-DF2": {"copies_by_their_bonds": {"N to 3 Rh": 4}}, "search": "The learned potential PET-MAD began 18 scans and 40 guesses with the bonds half made, tried tops in 112 further arrangements of the spectators, and refined the lowest. DFT tried 3 of its lowest paths, and a lower one may exist. Moves between sites, of the spectators too, are taken to be faster than the step.", "known_errors": ["Against 15 barriers of small molecules on Ru, Rh, Ir and NiAl, derived from measurements (three are those of functionals that match molecular beams, one of them RPBE), the mean absolute error was 0.41 eV (46% of the mean size) in rev-vdW-DF2, 0.50 (55%) in r²SCAN+rVV10, 0.35 (39%) in optB88-vdW and 0.16 (18%) in RPBE. On average rev-vdW-DF2 put the 7 from the gas 0.56 eV (77%) too low, the 5 splittings on the surface 0.29 eV (31%) too low and the 3 recombinations 0.28 eV (22%) too high. In rev-vdW-DF2, 29 differences between them of over 0.2 eV (0.87 on average) were 58% off, and 86% had the right sign. So rev-vdW-DF2 missed our pass mark (0.2 eV and 25%, with differences under 50% off and 85% right in sign). RPBE met it. Trends between faces are barely tested. No measured case had a halogen, a precursor or a large ligand, or was on Mo or a silicide.", "That check is of clean faces. Among spectators only two values were checked, water's binding among O on Ru and CO's barrier to burning among O on Rh (with 0.44 of a layer, against the measured 0.5), and the mean absolute error was 0.18 eV (20% of the mean size) in rev-vdW-DF2, 0.33 (37%) in r²SCAN+rVV10, 0.18 (21%) in optB88-vdW and 0.27 (30%) in RPBE. These are too few for a pass.", "A lower arrangement may exist. A fragment that is no step's reactant has seldom had such a start.", "Of 161 random states and tops on covered faces, a search twice as long from another seed found one lower by over 0.1 eV for 29 (18%), by 1.12 eV at most, and only a higher one for 25. It found one for 1 of the 2 that had none.", "In 14 random cases with no spin in the narrower cells, VASP's r²SCAN+rVV10 gave the saddles' heights over their two ends within 0.008 eV of this program's on average (1.0% of their mean size), and 0.04 eV at worst."], "outcome": "The top is a saddle that was converged on DFT's forces, with a negative curvature along its mode. DFT relaxations from its two sides gave the structures before and after it. Those could stop at 0.05 eV/Å, so either may be a shelf and no true minimum.", "top_above_the_reactants_eV": {"covered": {"rev-vdW-DF2": 1.51, "r²SCAN+rVV10": 1.55, "optB88-vdW": 1.52, "RPBE": 1.49, "range": "0.06 eV, 4% of their mean size (0.04 eV without RPBE)"}, "clean": {"rev-vdW-DF2": 1.38, "r²SCAN+rVV10": 1.41, "optB88-vdW": 1.4, "RPBE": 1.37}}, "top_above_the_products_eV": {"covered": {"rev-vdW-DF2": 2.3, "r²SCAN+rVV10": 2.43, "optB88-vdW": 2.36, "RPBE": 2.37, "range": "0.13 eV, 5% of their mean size (0.13 eV without RPBE)"}, "clean": {"rev-vdW-DF2": 2.26, "r²SCAN+rVV10": 2.33, "optB88-vdW": 2.29, "RPBE": 2.36}}, "reaction_energy_eV": {"covered": {"rev-vdW-DF2": -0.79, "r²SCAN+rVV10": -0.88, "optB88-vdW": -0.84, "RPBE": -0.89, "range": "0.10 eV, 12% of their mean size (0.09 eV without RPBE)", "signs": "agree"}, "clean": {"rev-vdW-DF2": -0.88, "r²SCAN+rVV10": -0.92, "optB88-vdW": -0.89, "RPBE": -0.99}}, "rise_of_the_top_from_the_clean_face_eV": {"rev-vdW-DF2": 0.36, "r²SCAN+rVV10": 0.4, "optB88-vdW": 0.35, "RPBE": 0.4, "range": "0.05 eV, 13% of their mean size (0.05 eV without RPBE)", "signs": "agree"}, "rates": {"about": "By transition-state theory, at kT/h over the highest in free energy of the top and the two sides, with no tunnelling, diffusion or count of equivalent paths. Where two fragments meet, a constant is per site, and is to be multiplied by both coverages. The adsorbate's atoms vibrate harmonically on a rigid slab, with imaginary modes and those under 50 cm⁻¹ raised to that, which understates the entropy of what is loosely bound. They leave out the layer's own vibrations and the entropy of its arrangements.", "°C": [200, 300, 400], "forward": {"rev-vdW-DF2_zero_point_change_to_the_top_eV": -0.08, "rev-vdW-DF2_prefactor_over_the_top_at_300_°C_per_s": "2.4e+13", "log10_rate_constant_per_s": {"rev-vdW-DF2": [-2.0, 0.8, 2.7], "r²SCAN+rVV10": [-2.4, 0.4, 2.4], "optB88-vdW": [-2.0, 0.7, 2.7], "RPBE": [-1.7, 1.0, 2.9], "range": [0.7, 0.6, 0.5], "range_without_RPBE": [0.4, 0.4, 0.3]}}, "backward": {"rev-vdW-DF2_zero_point_change_to_the_top_eV": -0.04, "rev-vdW-DF2_prefactor_over_the_top_at_300_°C_per_s": "1.3e+12", "log10_rate_constant_per_s": {"rev-vdW-DF2": [-12.0, -7.8, -4.8], "r²SCAN+rVV10": [-13.4, -8.9, -5.8], "optB88-vdW": [-12.6, -8.3, -5.3], "RPBE": [-12.8, -8.4, -5.4], "range": [1.4, 1.1, 1.0], "range_without_RPBE": [1.4, 1.1, 1.0]}}}, "in_rev-vdW-DF2": {"apart": {"CF3CO*": "O to 1 Rh; C to 3 Rh", "CO*": "C to 1 Rh", "CF3*": "C to 1 Rh"}, "along_the_path": {"before": {"eV_against_the_top_on_the_structures_mesh": -1.34, "parting_C2–C3_Å": 1.56, "bonded": "O to 1 Rh; C to 2 Rh"}, "top": {"eV_against_the_top_on_the_structures_mesh": 0.0, "parting_C2–C3_Å": 2.03, "bonded": "O to 1 Rh; C to 3 Rh"}, "after": {"eV_against_the_top_on_the_structures_mesh": -1.91, "parting_C2–C3_Å": 3.3, "bonded": "C to 3 Rh; C to 1 Rh"}}, "at_the_top": {"bonds_to_the_slab_Å": {"O1–Rh(s)": [2.31], "C2–Rh(s)": [2.03, 2.04, 2.29]}, "own_bonds_Å": {"O1–C2": 1.23, "C3–F4": 1.33, "C3–F5": 1.36, "C3–F6": 1.34}, "bader_charge_e": -0.49, "bader_charges_e": {"O1": -1.03, "C2": 0.67, "C3": 1.74, "F4": -0.62, "F5": -0.63, "F6": -0.61}, "work_function_eV": {"the_layer_alone": 5.8, "with_it": 6.04}, "wavenumbers_cm-1": "357i 38 52 82 122 151 205 244 274 381 425 501 535 674 901 1039 1118 1500", "to_the_nearest_spectators_Å": ["F4–N(l) 3.30", "O1–N(l) 3.52", "F5–N(l) 3.56"], "structure_Å": "O1 0.00 0.00 2.12; C2 -0.14 1.01 1.44; C3 -1.23 2.18 2.69; F4 -2.08 1.33 3.26; F5 -1.86 3.38 2.54; F6 -0.20 2.40 3.52; Rh(s) -0.20 -0.72 -0.07; Rh(s) -1.48 1.71 0.08; Rh(s) 1.18 1.65 0.02; N(l) -4.19 0.12 1.02; N(l) 2.53 -2.19 1.01; N(l) 1.04 4.82 1.08"}}, "run_times": ["a search for a fragment's layers with the learned potential PET-MAD (84 atoms): 974 s on 16 vCPUs (AMD EPYC).", "anneals by molecular dynamics, and relaxations with a learned potential, and not DFT (68 atoms): 95 s on one shared H100.", "relaxations with a learned potential, and not DFT (68 atoms): 1 s on one shared H100.", "rev-vdW-DF2 relaxation of a slab in our DFT code, 4 runs (68 atoms): 28 to 37 s each on 16 vCPUs (AMD EPYC).", "rev-vdW-DF2 single point on a slab in our DFT code, with a search for lower electronic states, 4 runs (68 to 74 atoms): 26 to 592 s each on 16 vCPUs (AMD EPYC, Intel Xeon).", "a search for a fragment's poses with the learned potential PET-MAD (70 atoms): 527 s on 16 vCPUs (AMD EPYC).", "a search for a step's saddles with the learned potential PET-MAD, 2 runs (70 to 74 atoms): 1,203 to 2,431 s each on 16 vCPUs (AMD EPYC, Intel Xeon).", "a search for a fragment's poses among spectators with the learned potential PET-MAD (74 atoms): 259 s on 16 vCPUs (AMD EPYC).", "rev-vdW-DF2 search for a saddle and its ends in our DFT code, with the learned potential PET-MAD choosing the steps (74 atoms): 2,355 s on 16 vCPUs (Intel Xeon).", "r²SCAN+rVV10 single point on a slab in our DFT code, with a search for lower electronic states, 2 runs (68 to 74 atoms): 151 to 561 s each on 16 vCPUs (AMD EPYC, Intel Xeon).", "optB88-vdW single point on a slab in our DFT code, with a search for lower electronic states, 2 runs (68 to 74 atoms): 60 to 103 s each on 16 vCPUs (AMD EPYC, Intel Xeon).", "RPBE single point on a slab in our DFT code, with a search for lower electronic states, 2 runs (68 to 74 atoms): 93 to 98 s each on 16 vCPUs (AMD EPYC, Intel Xeon).", "rev-vdW-DF2 force constants of an adsorbate by finite differences in our DFT code (74 atoms): 719 s on 16 vCPUs (Intel Xeon)."]}